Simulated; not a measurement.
{"formula": "K2HgNpS4", "space_group": "P2/m", "property": "effective masses", "method": {"name": "r²SCAN+rVV10 without spin–orbit coupling or phonons, as the bare bands' conductivity masses, averaged over each edge's carriers at 300 K", "program": "The DFT code and BoltzTraP2 26.3.1", "known_error": "We have no test on magnets or on bands as narrow as its electrons', whose masses depend strongly on the functional, and whose real carriers often hop as small polarons."}, "notes": ["A carrier's mass is the harmonic mean over directions.", "The distance to the next band is the least at one k-point, among the states within 0.1 eV of the edge.", "A density-of-states mass is that of one band with both spins which would hold as many carriers.", "The moments are held in their order, which a real crystal may have lost at 300 K. Another order, even of nearly the same energy, can halve or double a heavy mass.", "Values are capped at 50 mₑ. A heavier mass is only rough, and the interpolation's noise can make it far too light.", "In reality an actinide's 5f bands are much changed by spin–orbit coupling and by correlation, which are left out, so the figures for any edge that is made of them are only a rough guide.", "Coordinates of k are in the reciprocal axes of the conventional cell.", "The remaining notes are on the crystal's structure and ground state.", "A partly filled 5f shell has several states in r²SCAN, and a calculation can end in one that is up to 0.1 eV per atom above the lowest, with another gap and another ranking of the magnetic orders.", "The ground state's moments on neptunium are the spins alone, without the orbital moments that spin–orbit coupling brings. The real moments on neptunium, and their order, may be quite different, or they may vanish.", "r²SCAN puts the filled 5f levels of neptunium too high and the empty ones too low, so the real gap may be much wider than r²SCAN's.", "r²SCAN+rVV10 can choose the wrong magnetic order, or give one to a crystal that really has none."], "caution": "Some of these results are doubtful; see the notes after them.", "structure": {"cell": {"a": 7.036, "b": 4.02, "c": 7.715, "beta": 110.08}, "sites": [["K", "1a", 0, 0, 0], ["K", "1e", 0.5, 0.5, 0], ["Hg", "1f", 0, 0.5, 0.5], ["Np", "1g", 0.5, 0, 0.5], ["S", "2m", 0.2379, 0, 0.6923], ["S", "2n", 0.2872, 0.5, 0.2836]], "relaxed_in": "r²SCAN+rVV10", "starting_structure": "a calculated one from the Alexandria database"}, "values": {"electron_mass_mₑ": 7.8, "electron_masses_by_direction_mₑ": {"along b": 4.3, "along a": 7.1, "normal to the ab plane": "over 50"}, "electron_density_of_states_mass_mₑ": 9.9, "effective_density_of_conduction_states_at_300_K_per_cm3": 7.8e+20, "conduction_bottom_at": "near k = (0.32, 0.4, −0.24)", "distance_to_the_next_conduction_band_of_its_spin_eV": 0.01, "distance_to_the_conduction_bottom_of_the_other_spin_eV": 0.67, "hole_mass_mₑ": 0.89, "hole_masses_by_direction_mₑ": {"along b": 0.43, "at 5° from a": 1.1, "at 5° from the normal to the ab plane": 8.4}, "hole_density_of_states_mass_mₑ": 0.84, "effective_density_of_valence_states_at_300_K_per_cm3": 1.9e+19, "valence_top_at": "zone-boundary point k = (0.5, 0, 0)", "distance_to_the_next_valence_band_of_its_spin_eV": 0.71, "distance_to_the_valence_top_of_the_other_spin_eV": 0.34}, "ground_state": {"method": "r²SCAN+rVV10", "program": "dft", "energy_above_hull_meV_per_atom": 55, "magnetic_order": "ferromagnetic", "kind_of_order_is_decided_in_this_method": false}, "notes_on_the_results": {"notes": ["Electrons, whose edge lies at a point near k = (0.32, 0.4, −0.24): 4.27 mₑ along b, 7.12 along a and 120 normal to the ab plane, with a harmonic mean of 7.83. Their density-of-states mass, that of one band with both spins which would hold as many carriers as all their valleys do, is 9.88 mₑ. At the edge's own wavevector, the next band of its spin lies 0.23 eV higher. Among the states within 0.1 eV of the edge, that vertical distance falls to about 0.01 eV. The other spin's edge lies about 0.67 eV higher.", "HSE06 puts the conduction bottom at zone-boundary point k = (0.5, 0.5, 0), so the electrons' masses may differ from these.", "The gap of these bands, 0.68 eV, is well under HSE06's, 1.60, so their edges may be other states than the real ones, or have other shapes.", "The remaining notes are on the crystal's structure and ground state.", "The magnetic order is undecided, since the lowest states are too close to rank with confidence."]}, "run_times": {"this_property": ["r²SCAN+rVV10 single point with band energies, 6 runs (8 atoms, 240 k-points, spin-polarised): from 35 s (bands at 252 k-points) to 1.9 min (bands at 1 k-point) on 16 vCPUs, summing to 5.8 min.", "BoltzTraP2, band interpolation and Boltzmann transport (8 atoms, 6 bands, 580 irreducible k-points): 8 s on 4 vCPUs (AMD EPYC).", "Together these used 93 vCPU-minutes."]}}